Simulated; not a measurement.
{"formula": "Sr4PtO6", "space_group": "R-3c", "property": "spin–orbit splittings at the band edges", "method": {"name": "r²SCAN with spin–orbit coupling", "program": "dft", "known_error": "In our tests on 11 semiconductors with no atom heavier than tellurium, r²SCAN's split-off energies were typically 5% under the measured ones (in Carrier and Wei, arXiv:cond-mat/0403409), while its gaps are usually too narrow, and its spin splittings have had only one test against measurement (Sakano et al., arXiv:1205.3005)."}, "notes": ["The bands, and so the gap, were made self-consistent with spin–orbit coupling, with no atom moved.", "The crystal has an inversion, which with time reversal keeps every level twofold, so no band's spins are split.", "The remaining notes are on the crystal's structure and ground state.", "In our tests on compounds of Rh, Ir, Pd, Pt or Au with oxygen or a halogen, the gap in r²SCAN was typically 30 to 50% narrower than HSE06's, which may itself be too wide."], "caution": "Some of these results are doubtful; see the notes after them.", "structure": {"cell": {"a": 9.748, "c": 11.912}, "sites": [["Sr", "6a", 0, 0, 0.25], ["Sr", "18e", 0.3679, 0, 0.25], ["Pt", "6b", 0, 0, 0], ["O", "36f", 0.0273, 0.1852, 0.4]], "relaxed_in": "r²SCAN", "starting_structure": "a measured one from the Crystallography Open Database"}, "values": {"r²SCAN_gap_without_the_coupling_eV": 2.66, "r²SCAN_gap_with_the_coupling_eV": 2.62, "valence_top_at": "Γ", "conduction_bottom_at": "Γ", "valence_spin_splitting_meV": 0, "valence_spin_splitting_coefficient_α_eV_Å": 0, "conduction_spin_splitting_meV": 0, "conduction_spin_splitting_coefficient_α_eV_Å": 0}, "ground_state": {"method": "r²SCAN", "program": "dft", "energy_above_hull_meV_per_atom": 0, "magnetic_order": "none"}, "notes_on_the_results": {"notes": ["Without the coupling, the valence edge at Γ has three levels within 332 meV. With it, the second pair of levels there lies 271 meV lower than the first, and the third 476 meV lower. The closest fit to one threefold level has a split-off energy of 254 meV. That doesn't count as a value, since levels so far apart may be unrelated, and fit by chance.", "Without the coupling, the conduction edge isn't a threefold level that lies clear of the other bands, so it gets no split-off energy."]}, "run_times": {"this_property": ["r²SCAN+SOC single point with band energies (22 atoms, 32 k-points, with a search for the band edges over many further k-points): 4.5 min on 16 vCPUs (AMD EPYC)."]}}